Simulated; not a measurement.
{"formula": "NaBaB9O15", "space_group": "R3c", "property": "band gap under pressure", "method": {"name": "r²SCAN, from cells of slightly less and more volume with the shape and atoms relaxed, at 0 K", "program": "dft", "known_error": "In our tests of r²SCAN on nine mostly stiff crystals without moments, the gap's dE/d ln V was on average 1.0 eV from the measured one and its dE/dP 7 meV per GPa, though a soft crystal's error per GPa can be many times that."}, "notes": ["The remaining notes are on the crystal's structure and ground state.", "The gap in r²SCAN is typically 20 to 30% too narrow, by our tests."], "values": {"gap_slope_with_pressure_meV_per_GPa": 76.9, "gap_slope_with_log_volume_eV": -3.71, "least_direct_gap_slope_with_log_volume_eV": -3.71, "hydrostatic_bulk_modulus_GPa": 48.3}, "structure": {"cell": {"a": 11.117, "c": 17.438}, "sites": [["Na", "6a", 0, 0, -0.0001], ["Ba", "6a", 0, 0, 0.2202], ["B", "18b", 0.0557, 0.453, 0.0477], ["B", "18b", 0.1074, 0.3368, 0.7739], ["B", "18b", 0.1211, 0.3865, 0.1653], ["O", "18b", 0.0107, 0.256, 0.1598], ["O", "18b", 0.0837, 0.4078, 0.389], ["O", "18b", 0.0961, 0.5373, 0.9856], ["O", "18b", 0.1515, 0.4817, 0.1061], ["O", "18b", 0.2083, 0.434, 0.2265]], "relaxed_in": "r²SCAN", "starting_structure": "a calculated one from the Materials Project"}, "ground_state": {"method": "r²SCAN", "program": "dft", "energy_above_hull_meV_per_atom": 0, "band_gap_eV": 6.11, "magnetic_order": "none"}, "notes_on_the_results": {"notes": ["With 2% less and more volume (steps of 0.02 in ln V), and the shape and atoms relaxed, the pressure changes by +1.00 and −0.93 GPa, which is a bulk modulus of 48.3 GPa. Each 1% of volume changes a by 0.43% and c by 0.14%.", "The r²SCAN gap changes by +74 meV when squeezed and by −75 meV when stretched, so dE/d ln V is −3.71 eV and dE/dP is 76.9 meV per GPa.", "The gap stays direct, so the least direct gap has nearly the same slope."]}, "run_times": {"this_property": ["r²SCAN relaxation in a fixed cell, 5 runs (52 atoms, 80 k-points): from 30 s (2 steps) to 62 s (3 steps) on 16 vCPUs, summing to 3.8 min.", "r²SCAN single point with band energies, 3 runs (52 atoms, 3×3×3 k-mesh): from 10 s (bands at 8 k-points) to 46 s (bands at 24 k-points) on 16 vCPUs, summing to 82 s.", "Together these used 82 vCPU-minutes."]}}